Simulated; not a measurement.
{"formula": "BeSn2F6", "space_group": "C2/c", "property": "spin–orbit splittings at the band edges", "method": {"name": "r²SCAN with spin–orbit coupling", "program": "dft", "known_error": "In our tests on 11 semiconductors with no atom heavier than tellurium, r²SCAN's split-off energies were typically 5% under the measured ones (in Carrier and Wei, arXiv:cond-mat/0403409), while its gaps are usually too narrow, and its spin splittings have had only one test against measurement (Sakano et al., arXiv:1205.3005)."}, "notes": ["The bands, and so the gap, were made self-consistent with spin–orbit coupling, with no atom moved.", "The crystal has an inversion, which with time reversal keeps every level twofold, so no band's spins are split.", "Coordinates of k are in the reciprocal axes of the conventional cell.", "The remaining notes are on the crystal's structure and ground state.", "The gap of a halide in r²SCAN+rVV10 is typically 25 to 35% too narrow, by our tests."], "caution": "The crystal's structure or ground state is in some doubt; see the notes after the results.", "values": {"r²SCAN_gap_without_the_coupling_eV": 4.55, "r²SCAN_gap_with_the_coupling_eV": 4.52, "valence_top_at": "near k = (0.58, 0, −0.33)", "conduction_bottom_at": "near k = (0, 0.7, 0)", "valence_spin_splitting_meV": 0, "valence_spin_splitting_coefficient_α_eV_Å": 0, "conduction_spin_splitting_meV": 0, "conduction_spin_splitting_coefficient_α_eV_Å": 0}, "structure": {"cell": {"a": 12.368, "b": 6.789, "c": 8.216, "beta": 129.12}, "sites": [["Be", "4e", 0, 0.0843, 0.25], ["Sn", "8f", 0.146, 0.352, 0.7159], ["F", "8f", 0.1006, 0.2225, 0.4418], ["F", "8f", 0.0703, 0.3802, 0.9699], ["F", "8f", 0.0929, 0.0452, 0.7283]], "relaxed_in": "r²SCAN+rVV10", "starting_structure": "a calculated one from the Alexandria database"}, "ground_state": {"method": "r²SCAN+rVV10", "program": "dft", "energy_above_hull_meV_per_atom": 10, "magnetic_order": "none"}, "notes_on_the_results": {"notes": ["Without the coupling, neither edge is a threefold level that lies clear of the other bands, so no split-off energy is given.", "The remaining notes are on the crystal's structure and ground state.", "The crystal's relaxation moved far from the starting structure."]}, "run_times": {"this_property": ["r²SCAN single point (18 atoms, 45 k-points): 13 s on 4 vCPUs (Intel Xeon).", "r²SCAN single point (18 atoms, 144 k-points): 10 s on 16 vCPUs (Intel Xeon).", "r²SCAN single point with band energies, 2 runs (18 atoms, 45 k-points): 11 s (bands at 45 k-points) and 16 s (bands at 70 k-points) on 16 vCPUs (Intel Xeon).", "r²SCAN single point with band energies (18 atoms, 45 k-points, bands at 15 k-points): 18 s on 4 vCPUs (Intel Xeon).", "r²SCAN+SOC single point with band energies (18 atoms, 45 k-points, with a search for the band edges over many further k-points): 22 s on 16 vCPUs (Intel Xeon).", "Together these used 18 vCPU-minutes."]}}